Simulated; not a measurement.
{"formula": "CsGeCl3", "space_group": "R3m", "property": "relaxed structure and ground state", "method": {"name": "r²SCAN-L", "program": "VASP 6.6.1", "in_general": "The crystal is relaxed with density functional theory in VASP, a plane-wave PAW code, using r²SCAN-L, a meta-GGA functional that takes the density's Laplacian in place of the orbitals' kinetic energy, with spin. DFT starts from a learned potential's guess (PET-MAD or PET-OMat) where that lies near the starting structure, and from the starting structure too where the guess goes far. A few collinear magnetic orders are tried wherever a moment survives, and the relaxation keeps the starting symmetry unless such an order lowers it. All this is at 0 K, for perfectly ordered crystals, without zero-point energy, spin–orbit coupling, a Hubbard U or long-range dispersion forces. VASP gives the energies, forces and stresses, and our own optimiser moves the atoms and the cell, with the stress corrected for the finite cutoff. With moments it converges badly in VASP at these settings. In our tests on 16 small magnets a tenth of its runs failed, and only four crystals had a result after four or more hours on 16 CPUs. Four elements that it doesn't take here converged in it to energies that seem too low by over 0.1 eV per atom, and a compound could do the same.", "caveats": ["In our tests this functional took one or more elements, which it isn't run on, to energies that seem too low by over 0.1 eV per atom. A compound could do the same."]}, "values": {"volume_Å3_per_atom": 32.19, "density_g_per_cm3": 3.22, "formation_energy_eV_per_atom": -1.498, "band_gap_eV": 2.28, "least_direct_gap_eV": 2.28, "magnetic_order": "none"}, "structure": {"cell": {"a": 7.664, "c": 9.491}, "sites": [["Cs", "3a", 0, 0, 0], ["Ge", "3a", 0, 0, 0.4831], ["Cl", "9b", 0.1513, 0.8487, 0.3491]], "relaxed_in": "r²SCAN-L", "starting_structure": "a calculated one from the Materials Project", "before_relaxation": {"space_group": "R3m", "cell": {"a": 7.694, "c": 9.535}, "sites": [["Cs", "3a", 0, 0, 0], ["Ge", "3a", 0, 0, 0.4829], ["Cl", "9b", 0.1506, 0.8494, 0.351]]}}, "notes_on_the_results": {"notes": ["Relaxed CsGeCl₃: space group R3m, 5 atoms in the primitive cell, 32.19 Å³ per atom, 3.22 g/cm³", "Neighbours: Cs has 12 Cl (6 at 3.84, 3 at 3.86 and 3 at 3.87 Å) [CsCl₁₂ cuboctahedron]. Ge has 6 Cl (3 at 2.38 and 3 at 3.07 Å) [GeCl₃ trigonal pyramid]. Cl has 2 Ge at 2.38 and 3.07 Å (174° apart) and 4 Cs (2 at 3.84, 1 at 3.86 and 1 at 3.87 Å).", "Formation energy: −1.498 eV per atom, from bcc Cs (space group Im-3m), Ge (space group Fd-3m) and Cl₂ molecules.", "Magnetism: no moments survive from a start with parallel spins.", "Band gap (r²SCAN-L): 2.28 eV, direct, at the zone-boundary point k = (0, 0, 1.5). Here k is in the reciprocal axes of the conventional cell."]}, "run_times": {"this_calculation": ["VASP, r²SCAN-L single point, 2 runs (5 atoms): 80 s (32 k-points, spin-polarised, light settings) and 1.8 min (128 k-points) on 4 vCPUs (Intel Xeon).", "The learned potential PET-OMat, finite-difference Hessian to precondition DFT's relaxation (5 atoms): 8 s on 4 vCPUs (Intel Xeon).", "VASP, r²SCAN-L relaxation (5 atoms, 32 k-points, 3 steps): 1.9 min on 4 vCPUs (Intel Xeon).", "VASP, r²SCAN-L single point with band energies (5 atoms, 54 k-points, bands at 86 k-points): 2.5 min on 4 vCPUs (Intel Xeon).", "Together these used 30 vCPU-minutes."]}}